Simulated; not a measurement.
{"formula": "La6Co2Zn", "space_group": "Immm", "property": "altermagnetism and spin splitting", "method": {"name": "r²SCAN", "program": "dft", "known_error": "Its classing of a given order agreed with a second analysis for all 137 antiferromagnets in our tests, so it is as sure as the calculated order and structure."}, "notes": ["The remaining notes are on the crystal's structure and ground state.", "r²SCAN puts the magnetic metals Cr, Fe and Co too low in energy beside many of their compounds, so one that has been made can seem unstable, most of all where that element is among its competing phases."], "caution": "The crystal's structure or ground state is in some doubt; see the notes after the results.", "structure": {"cell": {"a": 9.417, "b": 10.206, "c": 10.456}, "sites": [["La", "8l", 0, 0.2981, 0.2156], ["La", "8m", 0.19, 0, 0.167], ["La", "8n", 0.3033, 0.3292, 0], ["Co", "4g", 0, 0.1904, 0], ["Co", "4i", 0, 0, 0.352], ["Zn", "2b", 0, 0.5, 0.5], ["Zn", "2d", 0.5, 0, 0.5]], "relaxed_in": "r²SCAN", "starting_structure": "a calculated one from the Alexandria database"}, "values": {"is_altermagnet": false, "largest_spin_moment_within_a_sphere_μB": 0.33}, "ground_state": {"method": "r²SCAN", "program": "dft", "energy_above_hull_meV_per_atom": 36, "magnetic_order": "antiferromagnetic", "kind_of_order_is_decided_in_this_method": false}, "notes_on_the_results": {"notes": ["In the calculated order, spins are parallel out to 6.32 Å, and opposed in all of the Co1–Co1 pairs at 7.14 Å and in all at 8.69 Å. An element's sites are numbered as they come in the structure. The real crystal's pattern can be another.", "It isn't an altermagnet, since a translation takes one spin's atoms to the other's, which makes the two spins' bands the same at every k-point. None of the orders that were searched is one.", "The remaining notes are on the crystal's structure and ground state.", "The magnetic order is undecided, since the lowest states are too close to rank with confidence. DFT often gives a metal weak moments that the real one lacks, so this one's may not be real."]}}